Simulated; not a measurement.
{"formula": "Ho2RuB6", "space_group": "Pbam", "property": "Mössbauer parameters", "of": {"nucleus": "99Ru"}, "method": {"name": "r²SCAN", "program": "our DFT code", "known_error": "In our tests its isomer shifts missed 11 measured ones by 0.06 mm/s on average, of a range of 1.9."}, "notes": ["The parameters are for atoms at rest. Velocities are for the γ ray of 89.4 keV. The coupling is eQVzz, for the excited level's tabulated quadrupole moment Q of +231 mb (Stone, IAEA, INDC(NDS)-0833, 2021).", "The isomer shift is against Ru metal, from the density at the nucleus by a straight line that is fitted to the measured shifts of 11 sites. Four of those are complex ions, which we calculated in salts of our own choice. We haven't compared this nucleus's calculated couplings with measured ones. Any hyperfine field from the 4f moments of Ho is left out.", "The remaining notes are on the crystal's structure and ground state.", "Ho is calculated as trivalent, with its 4f electrons held in the core, so their moment and levels are left out. Its PAW file is pslibrary's, regenerated with an added f projector that was set by agreement with VASP."], "structure": {"cell": {"a": 9.098, "b": 11.461, "c": 3.64}, "sites": [["Ho", "4g", 0.0562, 0.1272, 0], ["Ho", "4g", 0.1777, 0.4141, 0], ["Ru", "4g", 0.1378, 0.6789, 0], ["B", "4h", 0.0166, 0.2872, 0.5], ["B", "4h", 0.0537, 0.5672, 0.5], ["B", "4h", 0.1104, 0.9695, 0.5], ["B", "4h", 0.132, 0.8147, 0.5], ["B", "4h", 0.2093, 0.2336, 0.5], ["B", "4h", 0.2476, 0.58, 0.5]], "relaxed_in": "r²SCAN", "starting_structure": "a calculated one from the Materials Project"}, "values": {"sites": {"Ru": {"isomer_shift_mm_per_s": -0.23, "quadrupole_coupling_mm_per_s": -0.25, "Vzz_1e21_V_per_m2": -3.17, "asymmetry": 0.19, "Vzz_axis": "at 54° to its shortest bond (to B)"}}}, "ground_state": {"method": "r²SCAN", "program": "our DFT code", "energy_above_hull_meV_per_atom": 0, "magnetic_order_without_4f_moments": "none"}, "notes_on_the_results": {"notes": ["By Löwdin's projections, Ru's d orbitals hold 7.05 electrons, and dxy + dx²−y² − (dxz + dyz)/2 − dz² is −0.17, with z along the axis of Vzz. These counts move charge from anions to cations, so they compare only between sites with like neighbours, and to about 0.03 electron. A positive imbalance makes Vzz more positive, but uneven p orbitals, which aren't counted, often outweigh it."]}, "run_times": {"this_property": ["Our DFT code, r²SCAN single point with electric field gradients, 2 runs (36 atoms): 14 s (144 k-points) and 23 s (240 k-points) on 16 vCPUs (AMD EPYC).", "Our DFT code, r²SCAN single point (36 atoms, 240 k-points): 35 s on 16 vCPUs (AMD EPYC).", "Together these used 19 vCPU-minutes."]}}